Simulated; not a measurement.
{"formula": "In2TeO6", "space_group": "P321", "property": "self-trapping of a carrier as a small polaron", "of": {"carrier": "electron"}, "method": {"name": "r²SCAN supercell at one k-point, searched from several distortions in PBEsol, with the carrier's self-interaction avoided by taking its energy from an orbital of the distorted, neutral cell and its forces from a run with a twentieth of it", "program": "VASP 6.6.1, with our DFT code for the permittivities", "known_error": "In 34 cases in oxides and halides, of which only three were free holes, it agreed with measurement on whether a carrier traps itself."}, "notes": ["A starting distortion around a single atom was calculated for In and Te, and for no other element.", "Only a few of the crystal's bonds and sites were distorted, so a trap elsewhere isn't ruled out.", "The values leave out spin–orbit coupling.", "The remaining notes are on the crystal's structure and ground state.", "The gap of an oxide of Zn, Cd, In or tetravalent Sn in r²SCAN is often half the real one."], "structure": {"cell": {"a": 8.923, "c": 4.845}, "sites": [["In", "3e", 0.3698, 0, 0], ["In", "3f", 0.7065, 0, 0.5], ["Te", "1a", 0, 0, 0], ["Te", "2d", "1/3", "2/3", 0.4913], ["O", "6g", 0.0864, 0.2059, 0.2194], ["O", "6g", 0.1285, 0.5887, 0.2677], ["O", "6g", 0.2206, 0.46, 0.7148]], "relaxed_in": "r²SCAN", "starting_structure": "a calculated one from the Materials Project"}, "values": {"trapping_energy_eV": 0.0}, "ground_state": {"method": "r²SCAN", "program": "our DFT code", "energy_above_hull_meV_per_atom": 0, "magnetic_order": "none"}, "notes_on_the_results": {"notes": ["The supercell has 81 atoms, and its images lie 10.2 Å apart. In that cell, at one mean-value k-point, away from Γ, VASP relaxed five starting distortions with PBEsol, in which none bound the electron, and then the likeliest of them with r²SCAN. In r²SCAN, at that k-point, the undistorted cell's lowest empty orbital is 48% on O, 36% on In and 16% on Te, counting only what lies within spheres about the atoms, which would miss much of it if it is s-like.", "No self-trapped electron was found. From the likeliest starting structure it spread too far to count as localised in both functionals, even when the forces that it exerts on the atoms were artificially increased. So the trapping energy is given as 0. A large polaron, wider than the cell, isn't ruled out.", "The remaining notes are on the crystal's structure and ground state.", "An estimate puts this formula's other structure higher. It rests on a stored DFT result in our DFT code's r²SCAN+rVV10, shifted by a fit to the scale of our DFT code's r²SCAN. Only the shift depends on a structure that a learned potential relaxed."]}, "run_times": {"this_property": ["Our DFT code, r²SCAN single point (27 atoms, 36 k-points): 20 s on 4 vCPUs (Intel Xeon 6975P-C).", "Our DFT code, r²SCAN DFPT Γ-point phonons, permittivity and Born charges with their ground state (27 atoms, 45 k-points, further k-points of its own for the field's response): 2.2 min on 16 vCPUs (AMD EPYC).", "pydefect, finite-size charge corrections, 3 runs: 3 to 4 s each on 4 vCPUs, summing to 11 s."]}}